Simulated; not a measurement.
{"formula": "YRhGe", "space_group": "Cmcm", "property": "orbital make-up of the electronic states", "method": {"name": "r²SCAN, with Löwdin's projections of the states", "program": "our DFT code", "known_error": "In our tests on 61 crystals, our DFT code and VASP agreed within 0.05 eV on a centre and 1 point on a share nine times in ten, but another choice of orbitals often changes a share by 10 to 60% of itself, and typically moves a centre by 0.1 eV, or by 0.3 for an early metal's d and 0.7 for a metal's p."}, "notes": ["Our DFT code projects the states on free atoms' orbitals, made orthogonal by Löwdin's method, and our own script averages over energy, so counts and shares are approximate.", "A shell's centre is the mean energy of the middle 80% of its filled states, over all its element's atoms, and its marks are the means around their 10% and 90% points. Its count includes its share of the bonds, so a formally empty shell has one too.", "Energies are from the Fermi level, and states are counted down to −12 eV, or −17 for Y 4d, Ge 4s and Ge 4p. A shell may have gaps between its marks, so its centre is a mean and needn't be a level. Weight in a distant band can pull a mark far out, and the centre too.", "Densities of states are of both spins, and are converged to about 5%, except beside narrow peaks and in dips. Those at the Fermi level are averaged over about 0.1 eV, so beside a steep edge they take in its tail.", "The rest of the states lies in shells that aren't named, such as most elements' outer s, or in no orbital, as between the atoms. Most metals' empty p shells aren't projected on, so their neighbours' counts and shares take in part of that weight.", "The d shell of Y is wide enough to take in part of the neighbours' states, so its weight in the filled states and at the Fermi level can be too high."], "caution": "The crystal's structure or ground state is in some doubt; see the notes after the results.", "values": {"filled_shells": {"Y 4d": {"electrons_per_atom": 2.1, "centre_eV": -2.5, "lower_mark_eV": -7.0, "upper_mark_eV": -0.4}, "Rh 4d": {"electrons_per_atom": 8.4, "centre_eV": -2.8, "lower_mark_eV": -4.5, "upper_mark_eV": -1.3}, "Ge 4s": {"electrons_per_atom": 1.3, "centre_eV": -9.23, "lower_mark_eV": -10.2, "upper_mark_eV": -5.8}, "Ge 4p": {"electrons_per_atom": 2.9, "centre_eV": -3.2, "lower_mark_eV": -5.0, "upper_mark_eV": -0.9}}, "states_at_the_fermi_level_per_eV_per_atom": 0.36, "mean_states_per_eV_per_atom_in_ranges_from_the_fermi_level": {"−1.5 to 0 eV": 0.55, "−0.3 to 0 eV": 0.45, "0 to 0.3 eV": 0.35, "0 to 1.5 eV": 0.52}, "shares_at_the_fermi_level_percent": {"Y 4d": 50, "Rh 4d": 23, "Ge 4p": 18, "Ge 4s": 2, "the rest": 8}, "states_at_the_fermi_level_per_eV_per_atom_of_its_element": {"Y 4d": 0.54, "Rh 4d": 0.25, "Ge 4s": 0.021, "Ge 4p": 0.19}}, "structure": {"cell": {"a": 3.65, "b": 10.681, "c": 5.762}, "sites": [["Y", "4c", 0, 0.3178, 0.25], ["Rh", "4a", 0, 0, 0], ["Ge", "4c", 0, 0.6032, 0.25]], "relaxed_in": "r²SCAN", "starting_structure": "a calculated one from the Open Quantum Materials Database"}, "ground_state": {"method": "r²SCAN", "program": "our DFT code", "energy_above_hull_meV_per_atom": 32, "magnetic_order": "none"}, "notes_on_the_results": {"notes": ["Within 1.5 eV of the Fermi level the density of states, per eV and atom and averaged over about 0.1 eV, is highest (1.11) at the lower end of that range. Within 1.5 eV of the Fermi level it is lowest (0.35) at +0.05 eV.", "The remaining notes are on the crystal's structure and ground state.", "The crystal lies 32 meV per atom above another structure of this formula, one from the Materials Project in space group Pnma."]}, "run_times": {"this_property": ["Our DFT code, r²SCAN single point with density of states (6 atoms, 600 k-points, 4,332-point k-mesh for the density of states): 21 s on 16 vCPUs (AMD EPYC)."]}}